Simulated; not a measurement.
{"series": "The ions of MoCl2(NCMe)ₙ, in the gas", "what_changes": "the number of NCMe ligands, n", "about": "These values are gathered from the members' own records, and the series may have further members that aren't given here. A pair of members is compared in the methods that have both. The methods disagree on it if two put it in opposite orders, each by more than any stated margin, and it's otherwise too close to tell if one is within that margin. Signs are counted likewise. A percentage is null where the mean size is within the margin. Agreement between methods doesn't show that they're right.", "quantities": [{"quantity": "the vertical ionisation energy, in eV", "methods_and_checks": ["Single points in PySCF, in a triple-zeta basis with diffuse functions (quadruple zeta for CCSD(T)), on ωB97X-D3(BJ) structures, with a shared spin–orbit shift and, unless the value is vertical, zero-point energy. A member may never have been made. The check that follows covers only the members that are marked as within it. On 24 measured vertical ionisation energies of transition metals' compounds (d⁰ and d¹⁰ halides and oxides, metallocenes and two carbonyls), ωB97M-V is off by a mean of 0.22 eV (2.3%), which passes the limit of 5% that was set beforehand, as do its trends."], "members": [{"member": "MoCl2", "ωB97M-V": 8.88, "PBE0-D3(BJ)": 8.83, "r²SCAN-D4": 8.67, "B2GP-PLYP-D3(BJ)": 8.73, "CCSD(T)": 8.78}, {"member": "MoCl2(NCMe)", "note": "MoCl2(NCMe) has 1 further Mo–C contact at a bonding distance (1.98 Å).", "ωB97M-V": 8.49, "PBE0-D3(BJ)": 8.46, "r²SCAN-D4": 8.26, "B2GP-PLYP-D3(BJ)": 8.4, "CCSD(T)": 8.47}, {"member": "MoCl2(NCMe)2", "note": "MoCl2(NCMe)2 has 1 further Mo–C contact at a bonding distance (1.94 Å). The methods disagree on the spin of MoCl2(NCMe)2: the quintet is lower in ωB97M-V, by up to 0.07 eV. The relaxed MoCl2(NCMe)2 is taken as the singlet in every method.", "ωB97M-V": 6.87, "PBE0-D3(BJ)": 6.74, "r²SCAN-D4": 6.61, "B2GP-PLYP-D3(BJ)": 6.77}], "agreement": {"margin": 0.05, "all methods": {"on_each_member's_sign": {"agree": 3, "disagree": 0}, "on_each_pair's_order": {"agree": 3, "disagree": 0}}, "PBE0-D3(BJ) against ωB97M-V": {"on_each_member's_sign": {"agree": 3, "disagree": 0}, "on_each_pair's_order": {"agree": 3, "disagree": 0}, "mean_difference": -0.07, "mean_absolute_difference_as_percent_of_the_mean_size": 0.9, "mean_absolute_difference_in_changes_between_members_as_percent_of_their_mean_size": 5.0}, "r²SCAN-D4 against ωB97M-V": {"on_each_member's_sign": {"agree": 3, "disagree": 0}, "on_each_pair's_order": {"agree": 3, "disagree": 0}, "mean_difference": -0.233, "mean_absolute_difference_as_percent_of_the_mean_size": 2.9, "mean_absolute_difference_in_changes_between_members_as_percent_of_their_mean_size": 2.5}, "B2GP-PLYP-D3(BJ) against ωB97M-V": {"on_each_member's_sign": {"agree": 3, "disagree": 0}, "on_each_pair's_order": {"agree": 3, "disagree": 0}, "mean_difference": -0.113, "mean_absolute_difference_as_percent_of_the_mean_size": 1.4, "mean_absolute_difference_in_changes_between_members_as_percent_of_their_mean_size": 3.0}, "CCSD(T) against ωB97M-V": {"on_each_member's_sign": {"agree": 2, "disagree": 0}, "on_each_pair's_order": {"agree": 1, "disagree": 0}, "mean_difference": -0.06, "mean_absolute_difference_as_percent_of_the_mean_size": 0.7, "mean_absolute_difference_in_changes_between_members_as_percent_of_their_mean_size": 20.5}}}, {"quantity": "the adiabatic ionisation energy, in eV", "methods_and_checks": ["Single points in PySCF, in a triple-zeta basis with diffuse functions (quadruple zeta for CCSD(T)), on ωB97X-D3(BJ) structures, with a shared spin–orbit shift and, unless the value is vertical, zero-point energy. A member may never have been made. Each ion has the lowest form that any start reached. Other isomers weren't searched for, and may lie lower. The check that follows covers only the members that are marked as within it. On 23 measured adiabatic ionisation energies of transition metals' compounds (small oxides, carbonyls, Cp compounds and three monofluorides), ωB97M-V is off by a mean of 0.22 eV (2.9%), which passes the limit of 5% that was set beforehand, as do its trends."], "members": [{"member": "MoCl2", "ωB97M-V": 8.69, "PBE0-D3(BJ)": 8.64, "r²SCAN-D4": 8.52, "B2GP-PLYP-D3(BJ)": 8.56, "CCSD(T)": 8.62}, {"member": "MoCl2(NCMe)", "note": "MoCl2(NCMe) has 1 further Mo–C contact at a bonding distance (1.98 Å). MoCl2(NCMe)⁺ has 1 stretched or broken Mo–C bond (3.23 Å). So this value isn't comparable with an intact ion's.", "ωB97M-V": 7.39, "PBE0-D3(BJ)": 7.49, "r²SCAN-D4": 7.55, "B2GP-PLYP-D3(BJ)": 7.54, "CCSD(T)": 7.57}, {"member": "MoCl2(NCMe)2", "note": "MoCl2(NCMe)2 has 1 further Mo–C contact at a bonding distance (1.94 Å). MoCl2(NCMe)2⁺ has 1 stretched or broken Mo–C bond (3.27 Å). So this value isn't comparable with an intact ion's. The methods disagree on the spin of MoCl2(NCMe)2: the quintet is lower in ωB97M-V, by up to 0.07 eV. The relaxed MoCl2(NCMe)2 is taken as the singlet in every method.", "ωB97M-V": 6.12, "PBE0-D3(BJ)": 6.17, "r²SCAN-D4": 6.23, "B2GP-PLYP-D3(BJ)": 6.31}], "agreement": {"margin": 0.05, "all methods": {"on_each_member's_sign": {"agree": 3, "disagree": 0}, "on_each_pair's_order": {"agree": 3, "disagree": 0}}, "PBE0-D3(BJ) against ωB97M-V": {"on_each_member's_sign": {"agree": 3, "disagree": 0}, "on_each_pair's_order": {"agree": 3, "disagree": 0}, "mean_difference": 0.0333, "mean_absolute_difference_as_percent_of_the_mean_size": 0.9, "mean_absolute_difference_in_changes_between_members_as_percent_of_their_mean_size": 5.8}, "r²SCAN-D4 against ωB97M-V": {"on_each_member's_sign": {"agree": 3, "disagree": 0}, "on_each_pair's_order": {"agree": 3, "disagree": 0}, "mean_difference": 0.0333, "mean_absolute_difference_as_percent_of_the_mean_size": 2.0, "mean_absolute_difference_in_changes_between_members_as_percent_of_their_mean_size": 12.8}, "B2GP-PLYP-D3(BJ) against ωB97M-V": {"on_each_member's_sign": {"agree": 3, "disagree": 0}, "on_each_pair's_order": {"agree": 3, "disagree": 0}, "mean_difference": 0.07, "mean_absolute_difference_as_percent_of_the_mean_size": 2.1, "mean_absolute_difference_in_changes_between_members_as_percent_of_their_mean_size": 12.5}, "CCSD(T) against ωB97M-V": {"on_each_member's_sign": {"agree": 2, "disagree": 0}, "on_each_pair's_order": {"agree": 1, "disagree": 0}, "mean_difference": 0.055, "mean_absolute_difference_as_percent_of_the_mean_size": 1.6, "mean_absolute_difference_in_changes_between_members_as_percent_of_their_mean_size": 19.2}}}, {"quantity": "the adiabatic electron affinity, in eV", "methods_and_checks": ["Single points in PySCF, in a triple-zeta basis with diffuse functions (quadruple zeta for CCSD(T)), on ωB97X-D3(BJ) structures, with a shared spin–orbit shift and, unless the value is vertical, zero-point energy. A member may never have been made. Each ion has the lowest form that any start reached. Other isomers weren't searched for, and may lie lower. The check that follows covers only the members that are marked as within it. On 36 measured adiabatic electron affinities of transition metals' compounds (mostly oxides and carbonyls, with only two halides), ωB97M-V is off by a mean of 0.20 eV (9.8%), which passes the limit of 12% that was set beforehand, as do its trends."], "members": [{"member": "MoCl2", "ωB97M-V": 2.35, "PBE0-D3(BJ)": 2.38, "r²SCAN-D4": 2.34, "B2GP-PLYP-D3(BJ)": 2.36, "CCSD(T)": 2.45}, {"member": "MoCl2(NCMe)", "note": "MoCl2(NCMe) has 1 further Mo–C contact at a bonding distance (1.98 Å). MoCl2(NCMe)⁻ has 1 stretched or broken Mo–N bond (3.24 Å), 1 stretched or broken C–C bond (3.23 Å) and 1 new Mo–C contact at a bonding distance (2.10 Å). So this value isn't comparable with an intact ion's. That form came from a start with a ligand already split, which anions with most other ligands didn't have.", "ωB97M-V": 2.46, "PBE0-D3(BJ)": 2.16, "r²SCAN-D4": 2.2, "B2GP-PLYP-D3(BJ)": 2.25, "CCSD(T)": 2.39}, {"member": "MoCl2(NCMe)2", "note": "MoCl2(NCMe)2 has 1 further Mo–C contact at a bonding distance (1.94 Å). MoCl2(NCMe)2⁻ has 1 stretched or broken Mo–N bond (3.32 Å), 1 stretched or broken C–C bond (3.07 Å) and 1 new Mo–C contact at a bonding distance (2.12 Å). So this value isn't comparable with an intact ion's. That form came from a start with a ligand already split, which anions with most other ligands didn't have. The methods disagree on the spin of MoCl2(NCMe)2: the quintet is lower in ωB97M-V, by up to 0.07 eV. The relaxed MoCl2(NCMe)2 is taken as the singlet in every method.", "ωB97M-V": 2.2, "PBE0-D3(BJ)": 1.95, "r²SCAN-D4": 2.0, "B2GP-PLYP-D3(BJ)": 1.96}], "agreement": {"margin": 0.05, "all methods": {"on_each_member's_sign": {"agree": 3, "disagree": 0}, "on_each_pair's_order": {"agree": 2, "disagree": 1}}, "PBE0-D3(BJ) against ωB97M-V": {"on_each_member's_sign": {"agree": 3, "disagree": 0}, "on_each_pair's_order": {"agree": 2, "disagree": 1}, "mean_difference": -0.173, "mean_absolute_difference_as_percent_of_the_mean_size": 8.3, "mean_absolute_difference_in_changes_between_members_as_percent_of_their_mean_size": 126.9}, "r²SCAN-D4 against ωB97M-V": {"on_each_member's_sign": {"agree": 3, "disagree": 0}, "on_each_pair's_order": {"agree": 2, "disagree": 1}, "mean_difference": -0.157, "mean_absolute_difference_as_percent_of_the_mean_size": 6.7, "mean_absolute_difference_in_changes_between_members_as_percent_of_their_mean_size": 96.2}, "B2GP-PLYP-D3(BJ) against ωB97M-V": {"on_each_member's_sign": {"agree": 3, "disagree": 0}, "on_each_pair's_order": {"agree": 2, "disagree": 1}, "mean_difference": -0.147, "mean_absolute_difference_as_percent_of_the_mean_size": 6.6, "mean_absolute_difference_in_changes_between_members_as_percent_of_their_mean_size": 96.2}, "CCSD(T) against ωB97M-V": {"on_each_member's_sign": {"agree": 2, "disagree": 0}, "on_each_pair's_order": {"agree": 0, "disagree": 1}, "mean_difference": 0.015, "mean_absolute_difference_as_percent_of_the_mean_size": 3.5, "mean_absolute_difference_in_changes_between_members_as_percent_of_their_mean_size": 154.5}}}, {"quantity": "the peak of the total cross section for ionisation by electrons, in Å²", "methods_and_checks": ["The binary-encounter-Bethe (BEB) model, on PySCF's Hartree–Fock orbitals with its threshold moved to DFT's ionisation energy, or on G₀W₀'s levels from ωB97X-D3(BJ). Both have core potentials beyond Ne. On 1 measured peak cross section of a transition metal's compound, BEB on Hartree–Fock's levels is off by 0.30 Å² (2.0%), but that is too few to judge."], "members": [{"member": "MoCl2", "BEB on Hartree–Fock's levels": 11.1, "BEB on G₀W₀'s levels": 12.7}, {"member": "MoCl2(NCMe)", "note": "MoCl2(NCMe) has 1 further Mo–C contact at a bonding distance (1.98 Å).", "BEB on Hartree–Fock's levels": 16.1, "BEB on G₀W₀'s levels": 18.7}, {"member": "MoCl2(NCMe)2", "note": "MoCl2(NCMe)2 has 1 further Mo–C contact at a bonding distance (1.94 Å). The methods disagree on the spin of MoCl2(NCMe)2: the quintet is lower in ωB97M-V, by up to 0.07 eV. The relaxed MoCl2(NCMe)2 is taken as the singlet in every method.", "BEB on Hartree–Fock's levels": 23.7, "BEB on G₀W₀'s levels": 27.3}], "agreement": {"BEB on G₀W₀'s levels against BEB on Hartree–Fock's levels": {"on_each_member's_sign": {"agree": 3, "disagree": 0}, "on_each_pair's_order": {"agree": 3, "disagree": 0}, "mean_difference": 2.6, "mean_absolute_difference_as_percent_of_the_mean_size": 15.3, "mean_absolute_difference_in_changes_between_members_as_percent_of_their_mean_size": 15.9}}}, {"quantity": "the mean static electronic polarisability, in Å³", "methods_and_checks": ["ωB97M-V without its VV10 term, in PySCF, with all electrons in x2c-TZVPPall and diffuse functions. The polarisability is the electronic part alone, from the dipole in small static fields. The check that follows covers only the members that are marked as within it. On 16 measured polarisabilities (of hydrides, halides, three metallocenes and OsO4), ωB97M-V is off by a mean of 0.31 Å³ (3.6%), which passes the limit of 6% that was set beforehand, as do its trends."], "members": [{"member": "MoCl2", "ωB97M-V": 10.7}, {"member": "MoCl2(NCMe)", "note": "MoCl2(NCMe) has 1 further Mo–C contact at a bonding distance (1.98 Å).", "ωB97M-V": 14.7}, {"member": "MoCl2(NCMe)2", "note": "MoCl2(NCMe)2 has 1 further Mo–C contact at a bonding distance (1.94 Å). The methods disagree on the spin of MoCl2(NCMe)2: the quintet is lower in ωB97M-V, by up to 0.07 eV. The relaxed MoCl2(NCMe)2 is taken as the singlet in every method.", "ωB97M-V": 20.5}]}]}